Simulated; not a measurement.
{"series": "RuO(acac)* → RuO* + acac* (acac is acetylacetonate, C5H7O2), on the clean faces of conductors", "what_changes": "the face", "about": "These values are gathered from the members' own records, and the series may have further members that aren't given here. A pair of members is compared in the methods that have both. The methods disagree on it if two put it in opposite orders, each by more than any stated margin, and it's otherwise too close to tell if one is within that margin. Signs are counted likewise. A percentage is null where the mean size is within the margin. Agreement between methods doesn't show that they're right.", "quantities": [{"quantity": "the reaction's energy, in eV", "methods_and_checks": ["Plane-wave PAW DFT. rev-vdW-DF2 made the structures and vibrations, from starts that learned potentials proposed, and r²SCAN+rVV10, optB88-vdW and RPBE are single points on those structures. optB88-vdW is close kin to rev-vdW-DF2, so their agreement shows little, and RPBE has no dispersion, so it binds large fragments too weakly. A star marks what is adsorbed. Each fragment is alone in its cell on a clean face, where a film that grows is crowded and rough. Energies are electronic, with no zero-point energy unless they say so. Against 9 binding energies of H, O and small molecules on Ru, Rh and Ir, derived from measurements, the mean absolute error was 0.33 eV (29% of the mean size) in rev-vdW-DF2, 0.49 (43%) in r²SCAN+rVV10, 0.33 (29%) in optB88-vdW and 0.29 (25%) in RPBE. In rev-vdW-DF2, all of them were too strong. RPBE's error is mostly that of NH₃ and two alkanes, which it binds too weakly or not at all. In rev-vdW-DF2, 7 differences between them of over 0.2 eV (0.61 on average) were 25% off, and 100% had the right sign. So rev-vdW-DF2 missed our pass mark (0.2 eV and 25%, with differences under 50% off and 85% right in sign). Trends between faces are barely tested. No measured case had a halogen, a precursor or a large ligand, or was on Mo or a compound. In all 26 whole reactions that were checked against tabulated enthalpies (of metal halides, carbonyls and RuO₄), all four methods put the way from the gaseous precursor to the film too far uphill, by a mean 1.6 to 1.9 eV a molecule (47% to 57% of the mean size). Their spread doesn't show this error, and how it's shared among the steps is unknown."], "members": [{"member": "Ru(0001)", "rev-vdW-DF2": 0.06, "r²SCAN+rVV10": 0.16, "optB88-vdW": 0.11, "RPBE": -0.07}, {"member": "Ru(10-11)", "rev-vdW-DF2": -0.2, "r²SCAN+rVV10": -0.24, "optB88-vdW": -0.12, "RPBE": -0.14}, {"member": "Ru(10-15)", "rev-vdW-DF2": -0.18, "r²SCAN+rVV10": -0.17, "optB88-vdW": -0.17, "RPBE": -0.36}], "agreement": {"margin": 0.05, "all methods but RPBE": {"on_each_member's_sign": {"agree": 3, "disagree": 0}, "on_each_pair's_order": {"agree": 2, "disagree": 0, "too_close_to_tell": 1}}, "all methods": {"on_each_member's_sign": {"agree": 2, "disagree": 1}, "on_each_pair's_order": {"agree": 2, "disagree": 1}}, "r²SCAN+rVV10 against rev-vdW-DF2": {"on_each_member's_sign": {"agree": 3, "disagree": 0}, "on_each_pair's_order": {"agree": 2, "disagree": 0, "too_close_to_tell": 1}, "mean_difference": 0.0233, "mean_absolute_difference_as_percent_of_the_mean_size": 34.1, "mean_absolute_difference_in_changes_between_members_as_percent_of_their_mean_size": 53.8}, "optB88-vdW against rev-vdW-DF2": {"on_each_member's_sign": {"agree": 3, "disagree": 0}, "on_each_pair's_order": {"agree": 2, "disagree": 0, "too_close_to_tell": 1}, "mean_difference": 0.0467, "mean_absolute_difference_as_percent_of_the_mean_size": 31.8, "mean_absolute_difference_in_changes_between_members_as_percent_of_their_mean_size": 26.9}, "RPBE against rev-vdW-DF2": {"on_each_member's_sign": {"agree": 2, "disagree": 1}, "on_each_pair's_order": {"agree": 2, "disagree": 0, "too_close_to_tell": 1}, "mean_difference": -0.0833, "mean_absolute_difference_as_percent_of_the_mean_size": 84.1, "mean_absolute_difference_in_changes_between_members_as_percent_of_their_mean_size": 92.3}}}, {"quantity": "the barrier, as the rise from the reactants to the highest of them, the top and the products, in eV", "methods_and_checks": ["Plane-wave PAW DFT. rev-vdW-DF2 made the structures and vibrations, from starts that learned potentials proposed, and r²SCAN+rVV10, optB88-vdW and RPBE are single points on those structures. optB88-vdW is close kin to rev-vdW-DF2, so their agreement shows little, and RPBE has no dispersion, so it binds large fragments too weakly. A star marks what is adsorbed. Each fragment is alone in its cell on a clean face, where a film that grows is crowded and rough. Energies are electronic, with no zero-point energy unless they say so. Against 15 barriers of small molecules on Ru, Rh, Ir and NiAl, derived from measurements (three are those of functionals that match molecular beams, one of them RPBE), the mean absolute error was 0.41 eV (46% of the mean size) in rev-vdW-DF2, 0.50 (55%) in r²SCAN+rVV10, 0.35 (39%) in optB88-vdW and 0.16 (18%) in RPBE. On average rev-vdW-DF2 put the 7 from the gas 0.56 eV (77%) too low, the 5 splittings on the surface 0.29 eV (31%) too low and the 3 recombinations 0.28 eV (22%) too high. In rev-vdW-DF2, 29 differences between them of over 0.2 eV (0.87 on average) were 58% off, and 86% had the right sign. So rev-vdW-DF2 missed our pass mark (0.2 eV and 25%, with differences under 50% off and 85% right in sign). RPBE met it. Trends between faces are barely tested. No measured case had a halogen, a precursor or a large ligand, or was on Mo or a silicide. In all 26 whole reactions that were checked against tabulated enthalpies (of metal halides, carbonyls and RuO₄), all four methods put the way from the gaseous precursor to the film too far uphill, by a mean 1.6 to 1.9 eV a molecule (47% to 57% of the mean size). Their spread doesn't show this error, and how it's shared among the steps is unknown."], "members": [{"member": "Ru(0001)", "rev-vdW-DF2": 0.76, "r²SCAN+rVV10": 0.71, "optB88-vdW": 0.77, "RPBE": 0.94}, {"member": "Ru(10-11)", "r²SCAN+rVV10": 1.17, "optB88-vdW": 0.94, "RPBE": 0.52}, {"member": "Ru(10-15)", "rev-vdW-DF2": 1.16, "r²SCAN+rVV10": 1.24, "optB88-vdW": 1.07, "RPBE": 0.96}]}]}